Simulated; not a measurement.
{"subject": "A step of wet etching: the Si–N bond of Si(NH₂)(OH)₂–NHSiH₃, attacked in water by HF, with 3 further water molecules", "context": "The cluster is a free molecule that stands for one site of silicon nitride, with no lattice to hold it. The etchant is met in dilute HF. Clusters and etchants are crossed systematically, so this needn't be a workable etch, and one step's rate isn't a film's etch rate.", "cluster_smiles": "N[Si:1](O)(O)[NH:2][SiH3]", "etchant_smiles": "[FH:3]", "numbered_atoms": "1 is the centre, 2 leaves it, and 3 or an atom like it attacks. Protons on N, O, S and halogens are free to move, so the names are of the starting forms.", "total_charge": 0, "method": {"search": "A learned potential (OrbMol-v2), with a correction for the solvent that we fitted to DFT, searched at random for the complexes, intermediates and saddles, with protons passing directly or by way of the other molecules. It kept only paths on which the named etchant breaks the named bond, though a water may bind the centre too, and which leave the cluster's other bonds whole. So an attack by another of the molecules, on another bond or on a capping group may be faster. Most of that search ran on a quicker network that we taught to copy the potential, which then refined the lowest. All structures are closed shells, so no path by way of radicals, or of the solid's own electrons and holes, was searched.", "structures_and_vibrations": "B3LYP-D4 in PySCF, in a C-PCM continuum of water with SMD's radii (but at least 2 Å for metals), then converged the lowest candidates, followed each saddle downhill to both its ends by relaxations in short steps, and gave the vibrations, by differences of its forces. Its basis is def2-SVP on H to F, and def2-TZVP on heavier atoms without the main groups' f functions, with diffuse functions on N, chalcogens and halogens. Every structure, vibration and energy here is from DFT or beyond. ", "energies": "Final energies are single points by PySCF, in the def2-TZVPD basis with density fitting, in SMD's continuum of water at 25 °C, with SMD18's radii for Br and I and at least 2 Å for each metal. Elements past Kr have def2's scalar-relativistic core potentials, and there is no other relativity, no spin–orbit coupling and no counterpoise correction. The second continuum is C-PCM, with 1.2 times the van der Waals radii (1.32 Å for H, and at least 2.4 Å for metals) and no surface tensions. The values in a vacuum are on the same structures. There most ions with two or more negative charges don't bind their last electrons, which only the basis holds in. CCSD(T) is a composite estimate of its basis limit in a vacuum, with ωB97M-V's solvation energy added: Hartree–Fock in quadruple zeta, MP2's correlation extrapolated from triple and quadruple zeta (both by PySCF), and Psi4's DLPNO-CCSD(T) less its local MP2 in triple zeta, with its normal cut-offs, but for a tight one on pairs and looser ones on triples. The bases are jun-cc-pV(n+d)Z for H, B to F and Al to Cl, cc-pwCVnZ for the d block, and aug-cc-pwCVnZ less its highest diffuse shell for the heavier p block, with core potentials from Cu on. The d block's outer cores and the heavier p block's d shells are correlated, and other cores are frozen. On 14 small reactions of ours, the local approximation was 0.014 eV (0.6% of their mean size) from canonical CCSD(T) on average, and at most 0.04 eV (3%), and bound every complex a little too weakly.", "charges_and_bond_orders": "Charges, Wiberg's bond orders (both in intrinsic atomic orbitals) and frontier levels are ωB97M-V's in SMD. Atoms are numbered by their lines in that point's own structure, and angles are in degrees.", "free_energies": "A free energy adds to each method's energy the zero-point and thermal terms of a rigid rotor and harmonic oscillator, with Grimme's free-rotor entropy for soft modes, at 1 mol/L. Each state is the lowest arrangement that was found for it, with no symmetry number or entropy of conformers, so values are for one bond. Changes of conformer and of hydrogen bonds, the moves of protons away from an intermediate's centre or within the reactants' and products' complexes, and a metal's uptake of water are all taken to be fast.", "barriers_and_rates": "The barrier is the largest rise in free energy along the path, from the separate reactants, their complex, or any intermediate that is reached before that rise's top. B3LYP-D4, with estimated thermal terms, judges which minima off the path are so reached. But where such a minimum seemed deep enough to raise the barrier, and its way in lay within about 30 kJ/mol of that top, ωB97M-V at 25 °C settles it for all methods. Every method's barrier is along the path that is lowest by ωB97M-V, which needn't be its own lowest. Rates are Eyring's, with no tunnelling or recrossing. The continuum is that of pure water at 25 °C at every temperature, which is a rough stand-in for a hot or concentrated bath, and its own entropy is counted in the energy. Bringing molecules together costs a gas's entropy here, so a barrier from the separate reactants probably grows too fast with temperature, by roughly 15 kJ/mol in 100 K, and these rates give no reliable activation energy."}, "known_errors": "These calculations missed their check against measurements, in every method. On 31 measured rates of molecules in water, ωB97M-V's barriers are 13 kJ/mol (17%) off on average, which is over a hundredfold in rate. It orders 49 of 53 clearly different pairs of molecules' rates rightly, but its differences are about as far off as the measured ones are large. Against 19 etch rates of Si, Ge and their compounds, each taken as one site's barrier, it's 27 kJ/mol (30%) off, and orders only 16 of 21 clear pairs rightly, so it doesn't predict selectivities. Its 22 activation energies are 30 kJ/mol (51%) too low on average. No molecule tested an oxidation, fluoride's attack on Si, or any bond of Si or Ge but Si–O, and nothing tested HfO₂, ZrO₂, a low-k film or any III–V compound but AlN. For Si–N bonds, ωB97M-V's barriers are 38 kJ/mol (40%) too low on average against six etch rates of silicon nitride, and they wrongly make it faster than silica in dilute HF. In our own tests, three new searches in place of the one, with an earlier and less thorough way of following them up, moved 102 barriers by 4 kJ/mol (6%) on average, 13 of them by over 10, and by at most 26. Converging and vibrating the structures again in a triple-zeta basis on every atom moved 21 smaller cases' barriers by 1.2 kJ/mol (1.4%) on average, and by at most 4. The forces leave out the grid's response. Adding it, on a finer grid, moved 34 structures' free energies by 0.3 kJ/mol on average (0.4% of a typical barrier), and by at most 3.", "separate_reactants": {"about": "The zero of every level is the cluster alone at 1 mol/L, and the etchant together with its waters at 1 mol/L, each in the continuum.", "cluster": {"centre": "Si2", "centre's_charge": 1.86, "centre's_neighbours": [{"atoms": "Si2–N5", "group": "NH(Si), which leaves", "length_ang": 1.712, "bond_order": 0.77, "charge": -1.21, "hydrogen_bonds_accepted": 0}, {"atoms": "Si2–N1", "group": "NH₂", "length_ang": 1.702, "bond_order": 0.82, "charge": -1.06, "hydrogen_bonds_accepted": 0, "angle_from_the_leaving_atom": 106}, {"atoms": "Si2–O3", "group": "OH", "length_ang": 1.654, "bond_order": 0.73, "charge": -0.92, "hydrogen_bonds_accepted": 0, "angle_from_the_leaving_atom": 109}, {"atoms": "Si2–O4", "group": "OH", "length_ang": 1.652, "bond_order": 0.73, "charge": -0.92, "hydrogen_bonds_accepted": 0, "angle_from_the_leaving_atom": 116}], "highest_filled_eV": -9.801, "lowest_empty_eV": 0.714}, "etchant_with_its_waters": {"molecules": "HF + 3 H₂O", "highest_filled_eV": -11.694}}, "mechanism": "associative: the centre takes a new group, and the bond breaks afterwards", "lowest_path_found": [{"point": "the reactants' complex", "molecules": "Si₂H₉N₂O₂⁺ + F⁻ + 3 H₂O", "free_energy_at_25_C_kJ_per_mol": {"ωB97M-V": -0.3, "PBE0-D3(BJ)": -7.7, "r²SCAN-D4": -12.1, "LC-ωPBE-D3(BJ)": -2.3, "CCSD(T)": 4.7, "ωB97M-V in C-PCM": -0.2}, "energy_without_thermal_terms_by_ωB97M-V_kJ_per_mol": -68.8, "centre": "Si2", "centre's_charge": 1.88, "centre's_neighbours": [{"atoms": "Si2–N5", "group": "NH(Si), which leaves", "length_ang": 1.69, "bond_order": 0.83, "charge": -1.2, "hydrogen_bonds_accepted": 0}, {"atoms": "Si2–N1", "group": "NH₃", "length_ang": 1.851, "bond_order": 0.51, "charge": -0.81, "hydrogen_bonds_accepted": 0, "angle_from_the_leaving_atom": 109}, {"atoms": "Si2–O3", "group": "OH", "length_ang": 1.608, "bond_order": 0.85, "charge": -0.94, "hydrogen_bonds_accepted": 0, "angle_from_the_leaving_atom": 112}, {"atoms": "Si2–O4", "group": "OH", "length_ang": 1.616, "bond_order": 0.81, "charge": -0.93, "hydrogen_bonds_accepted": 0, "angle_from_the_leaving_atom": 109}]}, {"point": "saddle 1", "what": "Between the two ends of its descents, Si2–F7 forms.", "unstable_mode_per_cm": "97i", "that_mode_mostly_changes": ["Si2–F7"], "free_energy_at_25_C_kJ_per_mol": {"ωB97M-V": 15.7, "PBE0-D3(BJ)": 20.6, "r²SCAN-D4": 11.5, "LC-ωPBE-D3(BJ)": 18.7, "CCSD(T)": 23.2, "ωB97M-V in C-PCM": 20.9}, "energy_without_thermal_terms_by_ωB97M-V_kJ_per_mol": -55.2, "centre": "Si2", "centre's_charge": 1.87, "centre's_neighbours": [{"atoms": "Si2–N5", "group": "NH(Si), which leaves", "length_ang": 1.693, "bond_order": 0.83, "charge": -1.19, "hydrogen_bonds_accepted": 0}, {"atoms": "Si2–N1", "group": "NH₃", "length_ang": 1.84, "bond_order": 0.53, "charge": -0.79, "hydrogen_bonds_accepted": 0, "angle_from_the_leaving_atom": 115}, {"atoms": "Si2–O3", "group": "OH", "length_ang": 1.626, "bond_order": 0.8, "charge": -0.92, "hydrogen_bonds_accepted": 0, "angle_from_the_leaving_atom": 124}, {"atoms": "Si2–O4", "group": "OH", "length_ang": 1.656, "bond_order": 0.72, "charge": -0.92, "hydrogen_bonds_accepted": 0, "angle_from_the_leaving_atom": 102}, {"atoms": "Si2–F7", "group": "F", "length_ang": 2.427, "bond_order": 0.13, "charge": -0.66, "hydrogen_bonds_accepted": 2, "angle_from_the_leaving_atom": 76}]}, {"point": "intermediate 1", "what": "an adduct", "molecules": "Si₂H₉N₂O₂F + 3 H₂O", "free_energy_at_25_C_kJ_per_mol": {"ωB97M-V": -46.8, "PBE0-D3(BJ)": -42.0, "r²SCAN-D4": -47.9, "LC-ωPBE-D3(BJ)": -43.9, "CCSD(T)": -48.3, "ωB97M-V in C-PCM": -44.8}, "energy_without_thermal_terms_by_ωB97M-V_kJ_per_mol": -117.2, "centre": "Si2", "centre's_charge": 1.86, "centre's_neighbours": [{"atoms": "Si2–N5", "group": "NH(Si), which leaves", "length_ang": 1.727, "bond_order": 0.76, "charge": -1.19, "hydrogen_bonds_accepted": 0}, {"atoms": "Si2–N1", "group": "NH₃", "length_ang": 1.954, "bond_order": 0.44, "charge": -0.77, "hydrogen_bonds_accepted": 0, "angle_from_the_leaving_atom": 91}, {"atoms": "Si2–O3", "group": "OH", "length_ang": 1.686, "bond_order": 0.67, "charge": -0.88, "hydrogen_bonds_accepted": 1, "angle_from_the_leaving_atom": 121}, {"atoms": "Si2–O4", "group": "OH", "length_ang": 1.681, "bond_order": 0.68, "charge": -0.89, "hydrogen_bonds_accepted": 1, "angle_from_the_leaving_atom": 122}, {"atoms": "Si2–F7", "group": "F", "length_ang": 1.722, "bond_order": 0.49, "charge": -0.64, "hydrogen_bonds_accepted": 0, "angle_from_the_leaving_atom": 91}], "imaginary_modes_counted_as_real_per_cm": ["9i"]}, {"point": "saddle 2", "what": "Between the two ends of its descents, H15 moves from O9 to N5.", "unstable_mode_per_cm": "865i", "that_mode_mostly_changes": ["O9–H15", "N5–H15"], "free_energy_at_25_C_kJ_per_mol": {"ωB97M-V": 14.1, "PBE0-D3(BJ)": 7.5, "r²SCAN-D4": -4.6, "LC-ωPBE-D3(BJ)": 11.8, "CCSD(T)": 16.9, "ωB97M-V in C-PCM": 14.3}, "energy_without_thermal_terms_by_ωB97M-V_kJ_per_mol": -53.8, "note": "By ωB97M-V, with the thermal terms, it lies under a neighbouring minimum, and so is no barrier from that side.", "centre": "Si2", "centre's_charge": 1.87, "centre's_neighbours": [{"atoms": "Si2–N5", "group": "NH₂(Si), which leaves", "length_ang": 1.902, "bond_order": 0.53, "charge": -1.03, "hydrogen_bonds_accepted": 0}, {"atoms": "Si2–N1", "group": "NH₃", "length_ang": 1.964, "bond_order": 0.44, "charge": -0.76, "hydrogen_bonds_accepted": 0, "angle_from_the_leaving_atom": 175}, {"atoms": "Si2–O3", "group": "OH", "length_ang": 1.653, "bond_order": 0.75, "charge": -0.95, "hydrogen_bonds_accepted": 0, "angle_from_the_leaving_atom": 94}, {"atoms": "Si2–O4", "group": "OH", "length_ang": 1.646, "bond_order": 0.76, "charge": -0.94, "hydrogen_bonds_accepted": 0, "angle_from_the_leaving_atom": 96}, {"atoms": "Si2–F7", "group": "F", "length_ang": 1.654, "bond_order": 0.56, "charge": -0.6, "hydrogen_bonds_accepted": 0, "angle_from_the_leaving_atom": 90}], "other_changing_bonds": [{"atoms": "N5–H15", "length_ang": 1.223, "bond_order": 0.5}, {"atoms": "O9–H15", "length_ang": 1.302, "bond_order": 0.35}]}, {"point": "intermediate 2", "what": "an adduct", "molecules": "Si₂H₁₀N₂O₂F⁺ + OH⁻ + 2 H₂O", "free_energy_at_25_C_kJ_per_mol": {"ωB97M-V": 14.7, "PBE0-D3(BJ)": 10.2, "r²SCAN-D4": -2.7, "LC-ωPBE-D3(BJ)": 13.1, "CCSD(T)": 18.3, "ωB97M-V in C-PCM": 15.8}, "energy_without_thermal_terms_by_ωB97M-V_kJ_per_mol": -61.7, "centre": "Si2", "centre's_charge": 1.88, "centre's_neighbours": [{"atoms": "Si2–N5", "group": "NH₂(Si), which leaves", "length_ang": 1.951, "bond_order": 0.47, "charge": -0.96, "hydrogen_bonds_accepted": 0}, {"atoms": "Si2–N1", "group": "NH₃", "length_ang": 1.942, "bond_order": 0.45, "charge": -0.76, "hydrogen_bonds_accepted": 0, "angle_from_the_leaving_atom": 173}, {"atoms": "Si2–O3", "group": "OH", "length_ang": 1.637, "bond_order": 0.77, "charge": -0.94, "hydrogen_bonds_accepted": 0, "angle_from_the_leaving_atom": 95}, {"atoms": "Si2–O4", "group": "OH", "length_ang": 1.639, "bond_order": 0.77, "charge": -0.94, "hydrogen_bonds_accepted": 0, "angle_from_the_leaving_atom": 94}, {"atoms": "Si2–F7", "group": "F", "length_ang": 1.649, "bond_order": 0.56, "charge": -0.6, "hydrogen_bonds_accepted": 0, "angle_from_the_leaving_atom": 87}]}, {"point": "saddle 3", "what": "Between the two ends of its descents, H13 moves from O3 to O10 and H25 moves from O10 to O9.", "unstable_mode_per_cm": "798i", "that_mode_mostly_changes": ["O10–H25", "O9–H25"], "free_energy_at_25_C_kJ_per_mol": {"ωB97M-V": 13.8, "PBE0-D3(BJ)": 8.5, "r²SCAN-D4": -6.7, "LC-ωPBE-D3(BJ)": 11.1, "CCSD(T)": 19.6, "ωB97M-V in C-PCM": 16.0}, "energy_without_thermal_terms_by_ωB97M-V_kJ_per_mol": -53.2, "note": "By ωB97M-V, with the thermal terms, it lies under a neighbouring minimum, and so is no barrier from that side.", "centre": "Si2", "centre's_charge": 1.88, "centre's_neighbours": [{"atoms": "Si2–N5", "group": "NH₂(Si), which leaves", "length_ang": 1.977, "bond_order": 0.45, "charge": -0.94, "hydrogen_bonds_accepted": 0}, {"atoms": "Si2–N1", "group": "NH₃", "length_ang": 1.938, "bond_order": 0.46, "charge": -0.76, "hydrogen_bonds_accepted": 0, "angle_from_the_leaving_atom": 172}, {"atoms": "Si2–O3", "group": "OH", "length_ang": 1.625, "bond_order": 0.8, "charge": -0.97, "hydrogen_bonds_accepted": 0, "angle_from_the_leaving_atom": 94}, {"atoms": "Si2–O4", "group": "OH", "length_ang": 1.641, "bond_order": 0.77, "charge": -0.94, "hydrogen_bonds_accepted": 0, "angle_from_the_leaving_atom": 93}, {"atoms": "Si2–F7", "group": "F", "length_ang": 1.649, "bond_order": 0.56, "charge": -0.6, "hydrogen_bonds_accepted": 0, "angle_from_the_leaving_atom": 86}], "other_changing_bonds": [{"atoms": "O3–H13", "length_ang": 1.036, "bond_order": 0.63}, {"atoms": "O9–H25", "length_ang": 1.177, "bond_order": 0.47}, {"atoms": "O10–H13", "length_ang": 1.511, "bond_order": 0.21}, {"atoms": "O10–H25", "length_ang": 1.251, "bond_order": 0.4}]}, {"point": "intermediate 3", "what": "an adduct", "molecules": "Si₂H₉N₂O₂F + 3 H₂O", "free_energy_at_25_C_kJ_per_mol": {"ωB97M-V": -9.6, "PBE0-D3(BJ)": -7.3, "r²SCAN-D4": -17.3, "LC-ωPBE-D3(BJ)": -7.9, "CCSD(T)": -8.0, "ωB97M-V in C-PCM": -4.1}, "energy_without_thermal_terms_by_ωB97M-V_kJ_per_mol": -79.4, "centre": "Si2", "centre's_charge": 1.86, "centre's_neighbours": [{"atoms": "Si2–N5", "group": "NH₂(Si), which leaves", "length_ang": 2.041, "bond_order": 0.39, "charge": -0.93, "hydrogen_bonds_accepted": 0}, {"atoms": "Si2–N1", "group": "NH₃", "length_ang": 1.957, "bond_order": 0.43, "charge": -0.76, "hydrogen_bonds_accepted": 0, "angle_from_the_leaving_atom": 170}, {"atoms": "Si2–O3", "group": "O", "length_ang": 1.588, "bond_order": 0.93, "charge": -1.08, "hydrogen_bonds_accepted": 2, "angle_from_the_leaving_atom": 92}, {"atoms": "Si2–O4", "group": "OH", "length_ang": 1.657, "bond_order": 0.73, "charge": -0.94, "hydrogen_bonds_accepted": 0, "angle_from_the_leaving_atom": 91}, {"atoms": "Si2–F7", "group": "F", "length_ang": 1.65, "bond_order": 0.56, "charge": -0.61, "hydrogen_bonds_accepted": 0, "angle_from_the_leaving_atom": 85}]}, {"point": "saddle 4", "what": "Between the two ends of its descents, Si2–N5 breaks.", "unstable_mode_per_cm": "154i", "that_mode_mostly_changes": ["Si2–N5"], "free_energy_at_25_C_kJ_per_mol": {"ωB97M-V": -2.0, "PBE0-D3(BJ)": 1.9, "r²SCAN-D4": -9.8, "LC-ωPBE-D3(BJ)": 3.3, "CCSD(T)": 1.0, "ωB97M-V in C-PCM": 3.9}, "energy_without_thermal_terms_by_ωB97M-V_kJ_per_mol": -69.4, "centre": "Si2", "centre's_charge": 1.88, "centre's_neighbours": [{"atoms": "Si2–N5", "group": "NH₂(Si), which leaves", "length_ang": 2.444, "bond_order": 0.2, "charge": -0.97, "hydrogen_bonds_accepted": 0}, {"atoms": "Si2–N1", "group": "NH₃", "length_ang": 1.905, "bond_order": 0.47, "charge": -0.77, "hydrogen_bonds_accepted": 0, "angle_from_the_leaving_atom": 169}, {"atoms": "Si2–O3", "group": "O", "length_ang": 1.571, "bond_order": 1.0, "charge": -1.07, "hydrogen_bonds_accepted": 2, "angle_from_the_leaving_atom": 88}, {"atoms": "Si2–O4", "group": "OH", "length_ang": 1.635, "bond_order": 0.76, "charge": -0.94, "hydrogen_bonds_accepted": 0, "angle_from_the_leaving_atom": 85}, {"atoms": "Si2–F7", "group": "F", "length_ang": 1.629, "bond_order": 0.59, "charge": -0.6, "hydrogen_bonds_accepted": 0, "angle_from_the_leaving_atom": 79}]}, {"point": "the products' complex", "molecules": "SiH₆NO₃F + SiH₅N + 2 H₂O", "free_energy_at_25_C_kJ_per_mol": {"ωB97M-V": -76.7, "PBE0-D3(BJ)": -68.5, "r²SCAN-D4": -81.5, "LC-ωPBE-D3(BJ)": -71.5, "CCSD(T)": -76.0, "ωB97M-V in C-PCM": -71.4}, "energy_without_thermal_terms_by_ωB97M-V_kJ_per_mol": -145.2, "centre": "Si2", "centre's_charge": 1.89, "centre's_neighbours": [{"atoms": "Si2–N5", "group": "NH₂(Si), which leaves", "length_ang": 3.908, "bond_order": 0, "charge": -1.0, "hydrogen_bonds_accepted": 1}, {"atoms": "Si2–N1", "group": "NH₃", "length_ang": 1.962, "bond_order": 0.41, "charge": -0.77, "hydrogen_bonds_accepted": 0}, {"atoms": "Si2–O3", "group": "OH", "length_ang": 1.654, "bond_order": 0.74, "charge": -0.95, "hydrogen_bonds_accepted": 0}, {"atoms": "Si2–O4", "group": "OH", "length_ang": 1.675, "bond_order": 0.7, "charge": -0.93, "hydrogen_bonds_accepted": 0}, {"atoms": "Si2–F7", "group": "F", "length_ang": 1.738, "bond_order": 0.48, "charge": -0.61, "hydrogen_bonds_accepted": 1}, {"atoms": "Si2–O8", "group": "OH", "length_ang": 1.658, "bond_order": 0.73, "charge": -0.95, "hydrogen_bonds_accepted": 0}], "imaginary_modes_counted_as_real_per_cm": ["3i"]}], "net_reaction": {"about": "That bond's reaction with the neutral reagent, between separate molecules in the continuum with no explicit water, each at 1 mol/L but for water, which is pure. Against eight measured equilibria, ωB97M-V's net reactions are 28 kJ/mol (109%) too favourable for the four in which HF replaces a borate's OH, and 6 (47%) off on average for the rest. Against the NBS tables (Wagman et al., J. Phys. Chem. Ref. Data 11, Suppl. 2, 1982), ωB97M-V in SMD hydrates a lone HF 14 kJ/mol (43%) too weakly, and a water 4 kJ/mol (16%) too strongly, which by itself makes the side with HF too high.", "smiles": "F + N[Si](O)(O)N[SiH3] >> N[SiH3] + N[Si](O)(O)F", "free_energy_at_25_C_kJ_per_mol": {"ωB97M-V": -77.0, "PBE0-D3(BJ)": -72.2, "r²SCAN-D4": -81.1, "LC-ωPBE-D3(BJ)": -72.1, "CCSD(T)": -75.2, "ωB97M-V in C-PCM": -79.0}, "energy_without_thermal_terms_by_ωB97M-V_kJ_per_mol": -68.4}, "other_saddles_or_held_points": {"about": "These are the structures' own B3LYP-D4 energies, with no thermal terms, above the reactants' complex. None is on the paths above.", "list": [{"between": ["the products' complex", "an adduct"], "is_a_saddle": true, "energy_kJ_per_mol": 15.6, "changing_bonds_ang": ["Si–N 2.62"]}, {"between": ["the products' complex", "an adduct"], "is_a_saddle": true, "energy_kJ_per_mol": 25.9, "changing_bonds_ang": ["Si–N 2.75"]}, {"between": ["the reactants' complex", "an adduct"], "is_a_saddle": true, "energy_kJ_per_mol": 40.2, "changing_bonds_ang": ["Si–O 2.37"]}, {"between": ["an adduct", "an adduct"], "is_a_saddle": true, "energy_kJ_per_mol": 47.9, "changing_bonds_ang": ["Si–F 2.50"]}, {"between": ["an adduct", "an adduct"], "is_a_saddle": true, "energy_kJ_per_mol": 52.4, "changing_bonds_ang": ["N–H 1.52", "F–H 1.20", "O–H 1.16", "O–H 1.08"]}, {"between": ["an adduct", "an adduct"], "is_a_saddle": true, "energy_kJ_per_mol": 64.9, "changing_bonds_ang": ["N–H 1.40", "O–H 1.15"]}, {"between": ["intermediate 1", "an adduct"], "is_a_saddle": true, "energy_kJ_per_mol": 67.6, "changing_bonds_ang": ["N–H 1.55", "O–H 1.22", "O–H 1.07", "O–H 1.20"]}]}, "starts_in_the_search": 9765, "series": ["Si–NHSiH₃, with NH₂ or OH on the centre, in which what changes is the number of OH groups on the centre", "Si(NH₂)(OH)₂–NHSiH₃ with each etchant"], "structures_ang": {"the separate cluster": ["N 1.125 -1.254 0.279", "Si 0.935 0.319 -0.343", "O 1.594 0.679 -1.817", "O 1.819 1.352 0.594", "N -0.753 0.600 -0.397", "Si -1.995 -0.100 0.591", "H 2.022 -1.561 0.650", "H 0.606 -2.039 -0.111", "H 1.221 0.232 -2.591", "H 1.634 1.355 1.545", "H -1.071 1.319 -1.048", "H -1.664 -0.005 2.036", "H -2.218 -1.538 0.284", "H -3.253 0.641 0.328"], "the reactants' complex": ["N 1.250 -1.129 0.566", "Si 0.194 0.318 1.037", "O -1.270 -0.317 1.228", "O 0.440 1.368 -0.167", "N 0.781 0.979 2.477", "Si 1.958 2.238 2.727", "F -2.332 -1.587 -0.630", "O -0.056 -2.113 -1.743", "O -0.132 0.553 -2.603", "O -2.854 0.432 -2.208", "H 1.275 -1.851 1.298", "H 0.891 -1.593 -0.304", "H -1.728 -0.848 0.482", "H 0.249 1.099 -1.120", "H 0.361 0.606 3.331", "H 1.361 3.598 2.671", "H 2.562 2.044 4.066", "H 2.999 2.146 1.676", "H 0.041 -0.409 -2.508", "H -0.983 -2.041 -1.377", "H 0.027 -2.998 -2.126", "H -1.120 0.601 -2.586", "H 2.226 -0.860 0.387", "H -3.399 0.131 -2.950", "H -2.739 -0.367 -1.624"], "saddle 1": ["N -0.098 -0.811 -1.654", "Si 1.367 -0.043 -0.847", "O 1.545 1.456 -1.453", "O 2.587 -0.919 -1.544", "N 1.563 -0.426 0.790", "Si 0.766 0.138 2.228", "F -0.586 0.922 0.223", "O -0.223 3.335 -0.532", "O -1.409 -2.651 0.050", "O -2.814 -0.375 0.607", "H -0.846 -0.125 -1.798", "H 0.133 -1.221 -2.567", "H 0.963 2.200 -1.163", "H 2.801 -0.748 -2.473", "H 2.387 -1.002 0.968", "H 1.643 -0.382 3.321", "H -0.572 -0.437 2.490", "H 0.743 1.610 2.395", "H -1.962 -3.299 -0.411", "H -0.514 2.487 -0.098", "H 0.143 3.878 0.182", "H -2.028 -1.927 0.324", "H -0.520 -1.575 -1.070", "H -1.988 0.172 0.502", "H -3.079 -0.258 1.531"], "intermediate 1": ["N -0.873 -0.899 -0.273", "Si 0.441 0.050 0.818", "O -0.524 1.419 0.622", "O 1.553 -0.290 -0.395", "N 0.184 -1.034 2.137", "Si 0.958 -0.985 3.683", "F 1.607 0.930 1.729", "O 1.213 -0.987 -3.085", "O -1.391 2.532 -1.738", "O -1.346 0.170 -3.077", "H -0.613 -1.881 -0.410", "H -1.000 -0.504 -1.219", "H -0.210 2.183 1.128", "H 2.445 0.044 -0.218", "H -0.489 -1.791 2.025", "H 0.405 -2.116 4.476", "H 2.432 -1.158 3.610", "H 0.692 0.270 4.433", "H -1.055 2.158 -0.888", "H 1.395 -0.779 -2.143", "H 0.314 -0.624 -3.219", "H -0.703 3.150 -2.030", "H -1.799 -0.900 0.165", "H -2.222 -0.039 -3.434", "H -1.413 1.082 -2.697"], "saddle 2": ["N -0.649 -3.051 1.068", "Si -0.579 -1.159 0.546", "O 0.632 -0.978 1.657", "O -0.315 -1.676 -0.994", "N -0.643 0.694 0.119", "Si -1.846 1.742 0.892", "F -2.135 -1.097 1.104", "O 0.529 0.043 -2.896", "O 1.682 1.338 0.827", "O 2.477 1.494 -1.680", "H -0.830 -3.172 2.069", "H 0.235 -3.527 0.868", "H 1.140 -0.127 1.570", "H -0.067 -1.021 -1.696", "H 0.463 1.113 0.430", "H -1.768 1.532 2.353", "H -3.211 1.470 0.392", "H -1.491 3.148 0.577", "H 1.695 2.160 1.339", "H -0.099 0.676 -3.276", "H 1.248 0.596 -2.487", "H -0.684 0.829 -0.897", "H -1.381 -3.567 0.570", "H 3.348 1.076 -1.756", "H 2.248 1.464 -0.699"], "intermediate 2": ["N 1.482 2.063 -2.027", "Si 0.827 0.596 -0.936", "O 0.667 1.642 0.313", "O -0.345 0.332 -2.050", "N 0.379 -0.986 0.115", "Si 1.532 -1.516 1.395", "F 2.304 -0.097 -1.180", "O -2.594 -0.955 -1.386", "O -2.143 -0.690 1.143", "O -0.799 1.047 2.462", "H 0.773 2.795 -2.133", "H 1.740 1.763 -2.973", "H 0.150 1.414 1.136", "H -1.148 -0.220 -1.829", "H -0.601 -0.888 0.539", "H 2.190 -0.324 1.961", "H 2.515 -2.423 0.769", "H 0.757 -2.227 2.434", "H -2.403 -1.456 1.675", "H -2.597 -1.901 -1.595", "H -2.498 -0.901 -0.368", "H 0.276 -1.761 -0.552", "H 2.310 2.510 -1.622", "H -1.345 1.811 2.697", "H -1.431 0.374 2.011"], "saddle 3": ["N 1.486 2.087 -2.023", "Si 0.838 0.620 -0.935", "O 0.641 1.631 0.322", "O -0.318 0.327 -2.061", "N 0.397 -1.001 0.106", "Si 1.549 -1.509 1.400", "F 2.317 -0.072 -1.166", "O -2.582 -0.967 -1.375", "O -2.241 -0.587 1.238", "O -0.752 0.967 2.347", "H 0.770 2.812 -2.136", "H 1.757 1.791 -2.967", "H 0.091 1.370 1.160", "H -1.115 -0.225 -1.837", "H -0.563 -0.906 0.508", "H 2.228 -0.315 1.931", "H 2.511 -2.442 0.779", "H 0.770 -2.188 2.458", "H -2.479 -1.303 1.844", "H -2.571 -1.922 -1.536", "H -2.537 -0.868 -0.379", "H 0.309 -1.773 -0.567", "H 2.305 2.544 -1.610", "H -1.233 1.742 2.668", "H -1.580 0.185 1.831"], "intermediate 3": ["N 1.484 1.509 -1.763", "Si 0.938 0.045 -0.584", "O 0.030 0.937 0.366", "O 0.367 -0.772 -1.908", "N 0.689 -1.597 0.602", "Si 0.660 -1.195 2.353", "F 2.547 -0.172 -0.288", "O -0.053 3.556 0.499", "O -2.498 0.201 0.385", "O -1.893 -2.082 -0.982", "H 0.668 1.953 -2.196", "H 2.099 1.211 -2.527", "H -1.538 0.508 0.429", "H -0.399 -1.365 -1.732", "H -0.191 -2.060 0.339", "H 0.961 -2.441 3.100", "H -0.691 -0.725 2.707", "H 1.705 -0.194 2.635", "H -2.581 -2.386 -1.592", "H -0.022 2.552 0.421", "H -0.668 3.839 -0.193", "H 1.422 -2.283 0.387", "H 1.980 2.245 -1.252", "H -2.270 -1.294 -0.511", "H -2.744 0.009 1.302"], "saddle 4": ["N 1.571 1.569 -1.828", "Si 0.983 0.190 -0.654", "O 0.104 1.005 0.360", "O 0.376 -0.734 -1.859", "N 0.645 -1.780 0.751", "Si 0.697 -1.379 2.461", "F 2.524 -0.185 -0.284", "O -0.349 3.616 0.201", "O -2.395 0.171 0.567", "O -1.952 -1.925 -1.114", "H 0.779 2.032 -2.287", "H 2.186 1.229 -2.576", "H -1.446 0.503 0.543", "H -0.445 -1.253 -1.657", "H -0.243 -2.199 0.463", "H 0.899 -2.586 3.306", "H -0.590 -0.754 2.832", "H 1.826 -0.454 2.707", "H -2.626 -1.979 -1.808", "H -0.182 2.630 0.241", "H -1.048 3.721 -0.461", "H 1.383 -2.422 0.450", "H 2.088 2.304 -1.331", "H -2.250 -1.198 -0.506", "H -2.535 -0.121 1.481"], "the products' complex": ["N -0.716 1.800 2.691", "Si 0.155 0.741 1.288", "O -1.355 0.271 0.801", "O 0.918 -0.077 2.535", "N -1.674 -1.786 -1.066", "Si -0.629 -3.117 -0.637", "F 0.960 -0.230 0.091", "O 0.797 2.164 0.732", "O 2.232 2.319 -1.640", "O 0.977 0.049 -2.611", "H -0.042 2.307 3.271", "H -1.352 2.499 2.296", "H -2.676 -1.949 -0.940", "H -1.534 -1.408 -2.006", "H -1.273 1.217 3.322", "H -1.152 -4.439 -1.081", "H -0.489 -3.163 0.839", "H 0.688 -2.890 -1.270", "H 0.866 -0.158 -1.659", "H -1.405 -0.430 0.096", "H 1.330 2.147 -0.097", "H 1.507 -0.785 2.237", "H 1.986 3.136 -2.099", "H 1.802 1.595 -2.152", "H 0.077 0.189 -2.942"]}, "run_times": ["search by a learned potential (OrbMol-v2) plus a model of solvation (25 atoms): 674 s on 32 vCPUs (AMD EPYC).", "convergence of saddles, with the descents to their ends, by B3LYP-D4 in C-PCM water, in PySCF, 12 runs (25 atoms): 209 to 677 s each on 8 vCPUs (AMD EPYC, Intel Xeon).", "relaxation of the lowest candidates by B3LYP-D4 in C-PCM water, in PySCF, 5 runs (25 atoms): 279 to 703 s each on 8 vCPUs (AMD EPYC, Intel Xeon).", "vibrations by B3LYP-D4 in C-PCM water, in PySCF, 10 runs (14 to 25 atoms): 113 to 820 s each on 16 vCPUs (AMD EPYC, Intel Xeon).", "search by a learned potential (OrbMol-v2) plus a model of solvation, 2 runs (11 to 14 atoms): 58 to 238 s each on 16 vCPUs (AMD EPYC).", "relaxation of the lowest candidates by B3LYP-D4 in C-PCM water, in PySCF, 5 runs (2 to 14 atoms): 12 to 165 s each on 4 vCPUs (AMD EPYC).", "vibrations by B3LYP-D4 in C-PCM water, in PySCF, 4 runs (2 to 11 atoms): 7 to 113 s each on 4 vCPUs (AMD EPYC).", "search by a learned potential (OrbMol-v2) plus a model of solvation, 3 runs (2 to 9 atoms): 11 to 216 s each on 4 vCPUs (AMD EPYC).", "def2-TZVPD single points in PySCF, in four functionals in SMD water, and in ωB97M-V also in C-PCM and a vacuum, 14 runs (2 to 25 atoms): 11 to 987 s each on 4 vCPUs (AMD EPYC, Intel Xeon)."]}